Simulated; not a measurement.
{"property": "adsorption energy", "adsorbate": "SiMe2(NMe2)2", "adsorbate_name": "bis(dimethylamino)dimethylsilane", "adsorbate_formula": "C6H18N2Si", "surface": "a free sheet of graphene", "series": ["Adsorption of SiMe2(NMe2)2 on layered materials, changing the material"], "definition": "The energy of the slab with one adsorbate, less those of the relaxed clean slab and the free adsorbate, so that a negative one means binding. It has no zero-point, thermal or spin–orbit term.", "method": "Plane-wave PAW DFT, with a dipole correction and Gaussian smearing of 0.2 eV, extrapolated to none. r²SCAN+rVV10 relaxed the slabs at a cutoff of 570 eV with a shifted 3×3 mesh. rev-vdW-DF2 and RPBE-D3 are self-consistent single points on those structures, at 510 eV. D3 is the dftd3 library's, with zero damping for RPBE. The free adsorbate is in a box, at Γ with 0.01 eV of smearing, relaxed from a conformer that the learned potential OrbMol chose. The DFT code's cutoffs are the middle of a smooth edge, and its single points have its search for lower electronic states. The slab's runs have no spin.", "slab": "The sheet has the bulk crystal's lattice, and one atom is held so that it can't drift. Its cell has 50 C, and one adsorbate on one side, which is 0.77 per nm².", "search": "The learned potential PET-MAD with D3 and another learned potential proposed poses from 240 starts and 48 further moves. DFT took a few steps in 10 trials, and went on to relax 4. The search was for the whole molecule, and didn't look for its reactions, whose products may lie much lower. Starts were put in contact, so a barrier may lie between the gas and a structure here.", "known_errors": "Against 9 measured energies of hydrocarbons, N₂ and CO on graphite or graphene, r²SCAN+rVV10 passed our check. It missed them by 0.01 eV on average (3% of their mean), and changes between like cases by 0.02 eV (7%). The other methods' errors in the energies were 6% in rev-vdW-DF2 and 6% in RPBE-D3. None of those adsorbates had Si, so this case counts as unchecked. In 76 adsorptions of molecules on silicon and, less often, its oxide and nitride, mostly weak ones, the mean differences from our values corrected to CCSD(T) were 8% (0.05 eV) for r²SCAN+rVV10, 10% for rev-vdW-DF2, 12% for ωB97M-V, 15% for RPBE-D3 and 17% for HSE06-D3. In 70 random cases, two searches that were at least as thorough as this one differed by over 0.05 eV in five (by up to 1.2 eV, or about 50%), and in a sixth only one of them found a minimum with the molecule whole. So a lower structure is missed in a few per cent or more. In 25 cases, 1.3 to 2 times the area moved the energy by 0.02 eV on average (1%), and 0.19 at most. In 27 cases on nine crystalline faces, a slab half as thick again moved it by 0.01 eV on average (1%) and 0.08 at most, but on rutile TiO₂(110) the thickness moved it by up to 0.3 eV (12%).", "adsorption_energy_eV": {"r²SCAN+rVV10": -0.53, "rev-vdW-DF2": -0.5, "RPBE-D3": -0.53}, "agreement": "The 3 functionals agree on the sign. They span 0.03 eV, or 6% of r²SCAN+rVV10's value.", "log10_of_the_desorption_rate_per_s": {"about": "Only an estimate, which takes the binding energy for the barrier. Its prefactor of 1e16 per second is assumed, and could be off by two or three powers of ten. Each 0.1 eV of error in the energy is about another, and r²SCAN+rVV10 mostly binds too strongly, so the true rate is probably higher, and may lie outside the range. A reaction may come first.", "150 °C": {"r²SCAN+rVV10": 10, "range_over_the_functionals": [10, 10]}, "300 °C": {"r²SCAN+rVV10": 11, "range_over_the_functionals": [11, 12]}}, "in_r²SCAN+rVV10": {"geometry": {"about": "A bond here is a distance within 0.4 Å of the sum of two covalent radii, or 0.3 Å with H.", "binding": "No atom of it is within bonding distance of the surface, and it has no ordinary hydrogen bond.", "pair_that_comes_nearest_to_a_bond_ang": {"adsorbate H to surface C": 2.8}, "height_of_its_lowest_C_over_the_outermost_C_ang": 3.29, "its_most_changed_bonds_free_and_adsorbed_ang": {"Si–N": [[1.724, 1.744], [1.724, 1.72]]}, "largest_move_in_the_slab_but_for_H_ang": {"C": 0.02}, "shortest_distance_to_its_periodic_images_ang": 5.93}, "parts_of_the_energy_eV": {"straining_the_slab": 0.0, "straining_the_adsorbate": 0.06, "between_its_periodic_images_without_the_slab": -0.01, "joining_the_two_in_those_shapes": -0.58}, "rVV10's_term_within_the_whole_eV": -0.41, "bader_charges_e": {"net_on_the_adsorbate's_atoms": 0.0}, "dipole_of_the_free_adsorbate_debye": 0.06, "work_function_clean_and_covered_eV": [4.27, 4.18], "other_relaxed_structures": [{"binding": "No atom of it is within bonding distance of the surface, and it has no ordinary hydrogen bond.", "energy_from_the_same_zero_eV": -0.5}], "structure": {"about": "In Å, from the slab's nearest atom, with z along the outward normal.", "cell_ang": [[12.274, 0.0, 0.0], [-6.137, 10.629, 0.0], [0.0, 0.0, 21.0]], "adsorbate": ["Si -1.48 2.68 4.40", "C -2.07 3.08 6.13", "H -3.08 3.47 6.09", "H -2.08 2.19 6.77", "H -1.45 3.83 6.62", "C -2.74 1.58 3.56", "H -3.00 0.74 4.21", "H -2.35 1.17 2.63", "H -3.66 2.11 3.32", "C 0.97 2.05 5.59", "N 0.04 1.88 4.50", "C 0.67 1.34 3.31", "H 1.79 2.74 5.33", "H 0.47 2.42 6.48", "H 1.44 1.09 5.84", "H 1.48 1.99 2.94", "H -0.06 1.23 2.51", "H 1.10 0.35 3.51", "C -0.10 4.91 3.57", "N -1.33 4.14 3.45", "C -2.49 5.01 3.36", "H 0.76 4.25 3.59", "H -0.07 5.54 4.48", "H 0.00 5.58 2.71", "H -3.40 4.42 3.18", "H -2.38 5.70 2.52", "H -2.64 5.62 4.27"], "nearest_atoms_of_the_slab": ["C 0.00 0.00 0.00", "C -1.23 0.71 0.00", "C -1.23 6.38 0.02", "C -1.23 4.96 0.01", "C -2.46 7.09 0.01", "C -2.46 0.00 0.01", "C 1.23 0.71 0.00", "C -2.46 4.25 0.01", "C -3.68 6.38 0.01", "C -1.23 2.13 0.00", "C -3.68 4.96 0.01", "C 1.23 2.13 0.00", "C -3.68 0.71 0.02", "C 0.00 2.83 0.01", "C 0.00 4.25 0.01", "C 1.23 4.96 0.02", "C 1.23 6.38 0.03", "C 0.00 7.09 0.02", "C -3.68 2.13 0.02", "C -2.46 2.83 0.01", "C 2.45 2.83 0.02", "C -4.91 4.25 0.02", "C -4.91 2.83 0.03", "C 0.00 -1.42 0.01", "C 3.68 2.13 0.03", "C 2.45 0.00 0.02", "C -2.46 -1.42 0.02", "C -2.46 8.50 0.02"]}}, "orbital_levels_from_the_vacuum_eV": {"about": "An empty level within 1.2 eV of the vacuum is left out.", "r²SCAN+rVV10": {"free_adsorbate": {"highest_filled": -4.92}}}, "runs_below": "They are those on the slab with its adsorbate, and any that ran out of memory. The references' had like inputs, and are left out with their warnings. The first steps were stopped after six on purpose, which the DFT code can call a failure.", "run_times": ["relaxations with a learned potential, and not DFT (77 atoms): 33 s on one shared H100.", "search for poses with the learned potential PET-MAD-S 1.6.0 and D3 (77 atoms): 949 s on 16 vCPUs (Intel Xeon).", "r²SCAN+rVV10 first steps from several poses in the DFT code, 3 runs (77 atoms): 476 to 897 s each on 8 vCPUs (AMD EPYC, Intel Xeon).", "r²SCAN+rVV10 relaxation, 3 runs (77 atoms): 80 to 371 s each on 8 vCPUs (AMD EPYC, Intel Xeon).", "r²SCAN+rVV10 single point, 2 runs (77 atoms): 63 to 126 s each on 8 vCPUs (AMD EPYC).", "rev-vdW-DF2 and RPBE single points (77 atoms): 44 s on 8 vCPUs (AMD EPYC)."]}